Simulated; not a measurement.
{"formula": "SrSc2Pt3", "space_group": "P4/mmm", "property": "relaxed structure and formation energy", "method": {"name": "r²SCAN", "program": "our DFT code", "known_error": "On alloys and other crystals with few anions or none in our tests, it missed measured formation enthalpies by 0.05 eV per atom and volumes by 1.5% on average. Its competing phases and elements may have used any of our builds. Put on one zero, their energies agreed within 0.13 meV per atom in nine of ten, but about one magnetic run in fifty ended in another state."}, "notes": ["A learned potential took the relaxation's first steps, and DFT finished it. No distortion of lower symmetry was looked for, except any that an order of spins or orbitals brings, so the crystal may be unstable against one.", "The values with spin–orbit coupling rest on a further run, with no atom moved. All the others leave it out. In our tests on six compounds, our DFT code and VASP differed by 0.01 eV per atom on average in the coupling's effect on the formation energy.", "The hull is built from a list of measured and predicted phases of these elements, in the same method. Most of those were relaxed by a learned potential and then loosely by DFT, which in a few left the potential's cell as it was.", "In our tests the cohesive energies of 22 transition metals missed by 0.4 eV per atom on average, and a compound carries its elements' errors in proportion.", "The states at the Fermi level are averaged over about 0.1 eV.", "A label such as Pt1 counts that element's sites, in the structure's order.", "The formation energy is relative to fcc Sr (ferromagnetic in r²SCAN, unlike the real metal; the moments lower that metal by about 8 meV per Sr atom), hcp Sc (ferromagnetic in r²SCAN, unlike the real metal; the moments lower that metal by about 40 meV per Sc atom) and fcc Pt.", "Our list of phases has no other structure of this formula, so none was compared."], "structure": {"cell": {"a": 3.356, "c": 10.563}, "sites": [["Sr", "1a", 0, 0, 0], ["Sc", "2g", 0, 0, 0.3448], ["Pt", "1d", 0.5, 0.5, 0.5], ["Pt", "2h", 0.5, 0.5, 0.213]], "relaxed_in": "r²SCAN", "before_relaxation": {"source": "a calculated one from the Alexandria database", "space_group": "P4/mmm", "cell": {"a": 3.358, "c": 10.687}, "sites": [["Sr", "1a", 0, 0, 0], ["Sc", "2g", 0, 0, 0.3427], ["Pt", "1d", 0.5, 0.5, 0.5], ["Pt", "2h", 0.5, 0.5, 0.2109]]}}, "values": {"formation_energy_eV_per_atom": -1.154, "energy_above_hull_meV_per_atom": 26, "cohesive_energy_eV_per_atom": 5.64, "band_gap_eV": 0.0, "states_at_fermi_level_per_eV_per_atom": 0.53, "unenhanced_sommerfeld_coefficient_mJ_per_K2_per_mol_of_atoms": 1.26, "density_g_per_cm3": 10.65, "volume_Å3_per_atom": 19.83, "magnetic_order": "none", "formation_energy_with_spin_orbit_eV_per_atom": -1.114, "band_gap_with_spin_orbit_eV": 0.0, "states_at_fermi_level_with_spin_orbit_per_eV_per_atom": 0.56, "dimensions_of_bonding": 3, "is_polar": false, "nearest_neighbours_Å": {"Sc–Pt": 2.75, "Sr–Pt": 3.27}, "neighbours": {"Sr": "8 Pt at 3.27 Å, 4 Sr at 3.36 Å and 2 Sc at 3.64 Å", "Sc": "8 Pt (4 at 2.75 and 4 at 2.88 Å), 5 Sc (1 at 3.28 and 4 at 3.36 Å) and 1 Sr at 3.64 Å", "Pt1": "8 Sc at 2.88 Å and 6 Pt (2 at 3.03 and 4 at 3.36 Å)", "Pt2": "4 Sc at 2.75 Å, 5 Pt (1 at 3.03 and 4 at 3.36 Å) and 4 Sr at 3.27 Å"}, "lowest_mixture_of_other_formulas": [{"formula": "ScPt", "space_group": "Cmcm", "share_of_atoms": 0.667, "formation_energy_eV_per_atom": -1.32, "structure_is_from": "OQMD"}, {"formula": "SrPt", "space_group": "P6_3/mmc", "share_of_atoms": 0.333, "formation_energy_eV_per_atom": -0.902, "structure_is_by_analogy": true}], "energy_above_that_mixture_meV_per_atom": 26}, "notes_on_the_results": {"notes": ["The ScPt in the mixture lies 15 meV per atom below a measured form, which is in space group Pm-3m (COD 1523662).", "The relaxed crystal is itself among the listed phases, one from Alexandria.", "No lower state came from starting with parallel or opposed spins."]}, "run_times": {"relaxation_and_ground_state": ["The learned potential PET-MAD, first guess at the structure, which DFT may not use (6 atoms): 11 s on 4 vCPUs (AMD EPYC).", "Our DFT code, r²SCAN single point, 11 runs: from 8 s (6 atoms, 100 k-points, spin-polarised) to 25 s (12 atoms, 128 k-points, spin-polarised, light settings) on 4 vCPUs (AMD EPYC), summing to 2.6 min.", "Our DFT code, r²SCAN relaxation (6 atoms, 324 k-points, 5 steps): 18 s on 4 vCPUs (AMD EPYC).", "Our DFT code, r²SCAN relaxation (6 atoms, 726 k-points, 4 steps): 8 s on 16 vCPUs (AMD EPYC).", "Our DFT code, r²SCAN single point with band energies (6 atoms, 392 k-points, bands at 196 k-points): 14 s on 4 vCPUs (AMD EPYC).", "Our DFT code, r²SCAN single point with density of states (6 atoms, 144 k-points, 1,152-point k-mesh for the density of states): 12 s on 4 vCPUs (AMD EPYC).", "Our DFT code, r²SCAN+SOC single point with density of states (6 atoms, 144 k-points, 1,152-point k-mesh for the density of states): 14 s on 16 vCPUs (AMD EPYC).", "Together these used 20 vCPU-minutes."]}}